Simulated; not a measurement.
{"material": "P2₁/m MoTe₂(001) on Cmcm YGe₃(001)", "family": "joints between two conductors", "design": {"substrate": "YGe3", "film": "MoTe2 P2_1/m", "fit": 1}, "method": "One abrupt interface between two stoichiometric slabs in vacuum, at 0 K, with the film strained to the substrate. Indices are on the axes of each space group's standard setting. Each crystal was relaxed beforehand in r²SCAN+rVV10 in VASP. The learned potential PET-MAD ranked its faces and endings, and with D3 chose the arrangement, and but for magnetic metals and some other magnets set the film's thinning and inner displacements and each slab's far face, which DFT holds as they are. r²SCAN+rVV10 in our DFT code (PAW, 480 eV, dipole correction) relaxed up to 6 Å on each side of the interface, and the same atoms of each slab alone, for up to three pairs of endings. The values are those of the pair with the highest work of separation less the cost of its two cuts, which is the potential's less what the bare slabs gain in DFT.", "check_against_measurements": {"summary": "The works were compared with published values for 30 pairs. The 6 pairs of solid elements, whose values rest on estimated surface energies, were 0.27 J/m² off (root mean square), but the 24 of a metal on a carbide, nitride or boride, mostly measured as liquid drops and then raised by 28% (the median by which the solid metals' calculated surface energies exceed their liquids' measured surface tensions), were 1.3 J/m² too high on average, and their differences hardly beat predicting none (1.15 against 1.26 J/m²). The work functions of 41 faces, nearly all of elements, were 0.31 eV off, and 0.11 eV too low on average. Works between other compounds, and the distance, are unchecked. About a fifth of the library was added after this comparison: most of its magnets, ordered alloys and semimetals, every crystal of over 24 atoms, and those with Pr, Nd or a noble gas.", "properties": {"work of separation": {"bar": "missed, with an error in a change of 1.18 J/m², against a bar of 0.45 and 1.44 for predicting no change", "least_change_taken_as_resolved": "1.45 J/m²"}, "contact potential": {"bar": "missed, with an error in a change of 0.41 eV, against a bar of 0.30 and 0.82 for predicting no change", "least_change_taken_as_resolved": "0.45 eV"}}}, "warnings": ["Nothing tests how far the two crystals would react in time, or whether this interface could be grown. Other faces, endings or oxygen contents can give very different values."], "caution": "Some of these results are doubtful; see the notes after them.", "substrate": {"formula": "YGe3", "space_group": "Cmcm", "lattice_lengths_A": [3.998, 21.045, 3.886], "face": "(001)", "cells_in_the_ending": 1, "outer_planes_before_relaxing": "YGe₃, YGe₃ at 1.9 Å", "on_the_relaxed_bare_face": "each element's outermost atom lies at a depth of 0.0 Å for Ge and 0.1 Å for Y", "bare_work_function_eV": 4.12}, "film": {"formula": "MoTe2", "space_group": "P2_1/m", "lattice_lengths_A": [6.331, 3.497, 14.167], "face": "(001)", "cells_in_the_ending": 1, "outer_planes_before_relaxing": "Te, Te at 0.6 Å, Mo₂ at 2.1 Å", "on_the_relaxed_bare_face": "each element's outermost atom lies at a depth of 0.0 Å for Te and 2.0 Å for Mo", "note": "The lattice lengths are the unstrained crystal's, and the bare levels the strained film's.", "bare_work_function_eV": 4.7}, "fit": "6 cells of MoTe₂(001) on 3 of YGe₃(001), with [130] along [100], in 126.2 Å² and 144 atoms; the film is strained by −0.6% and −4.4% in the plane and +4.1% along its normal", "values": {"work_of_separation_J_per_m2": 0.54, "shortest_distance_across_A": 3.18, "contact_potential_eV": 0.59}, "standard_errors": {"work_of_separation_J_per_m2": 0.01, "contact_potential_eV": 0.01, "shortest_distance_across_A": 0.02}, "definitions": {"work_of_separation_J_per_m2": "The energy to part the interface into two relaxed slabs, with the film still strained.", "shortest_distance_across_A": "The shortest distance between an atom of the substrate and one of the film.", "contact_potential_eV": "The film's work function less the substrate's, on the bare faces that join.", "standard_errors": "Rough allowances for tied endings, a field in a slab, charge in r²SCAN's bands or a semimetal's gap on the k-mesh. They aren't statistical, and leave out the method's own error."}, "search": ["the learned potential PET-MAD, with D3's dispersion, relaxed 32 placings of 2 pairs of endings, and has a work of separation of 0.66 J/m² for this one", "YGe₃ ends, before relaxing and in one cell of its face, in YGe₃, YGe₃ at 1.9 Å", "MoTe₂ ends, before relaxing and in one cell of its face, in Te, Te at 0.6 Å, Mo₂ at 2.1 Å"], "other_endings": ["in the same DFT with MoTe₂ ending in another arrangement of the same planes, which ranks 0.01 J/m² behind: contact potential +0.57 eV and work of separation 0.53 J/m², with a bare work function of 4.69 eV for MoTe₂ and Te–Ge nearest across (its joined cell's furthest atom, of Ge, moved 0.36 Å)", "another pair of endings ties with the first, in this ranking or in the potential's alone, so its values could have come first"], "bonding": "shortest distance across 3.18 Å (Te–Y, the film's atom first); contacts within 1.17 times their covalent radii and 0.7 Å of both atoms' shortest: Te–Y 6.3 per nm² at 3.18–3.82 Å", "structure": {"cell_A": [[-11.995, 0.0, 0.0], [-5.997, -10.523, 0.0], [0.0, 0.0, 38.4]], "symbols": "Y Ge Ge Ge Y Ge Ge Ge Y Ge Ge Ge Y Ge Ge Ge Y Ge Ge Ge Y Ge Ge Ge Y Ge Ge Ge Y Ge Ge Ge Y Ge Ge Ge Y Ge Ge Ge Y Ge Ge Ge Y Ge Ge Ge Y Ge Ge Ge Y Ge Ge Ge Y Ge Ge Ge Y Ge Ge Ge Y Ge Ge Ge Y Ge Ge Ge Te Te Mo Mo Te Te Te Te Mo Mo Te Te Te Te Mo Mo Te Te Te Te Mo Mo Te Te Te Te Mo Mo Te Te Te Te Mo Mo Te Te Te Te Mo Mo Te Te Te Te Mo Mo Te Te Te Te Mo Mo Te Te Te Te Mo Mo Te Te Te Te Mo Mo Te Te Te Te Mo Mo Te Te", "substrate_atoms": 72, "positions_from_the_learned_potential_A": [[-11.99, -1.66, 7.39], [-12.0, -9.98, 7.21], [-9.99, -3.86, 7.49], [-9.99, -6.26, 7.64], [-10.0, -8.76, 9.22], [-9.99, -0.71, 9.34], [-12.0, -6.53, 9.37], [-11.99, -4.05, 9.22], [-11.99, -1.76, 11.29], [-12.0, -9.73, 11.3], [-10.0, -4.0, 11.45], [-9.99, -6.47, 11.35], [-10.0, -8.76, 13.25], [-9.99, -0.81, 13.23], [-11.99, -6.52, 13.24], [-12.0, -4.04, 13.2], [-11.95, -1.76, 15.27], [-11.97, -9.82, 15.25], [-9.96, -4.02, 15.37], [-10.19, -6.51, 15.32], [-10.0, -8.97, 17.34], [-10.0, -0.63, 17.3], [-12.04, -6.73, 17.14], [-11.94, -4.26, 17.09], [-7.99, -1.66, 7.39], [-8.0, -9.98, 7.21], [-5.99, -3.86, 7.49], [-5.99, -6.26, 7.64], [-6.0, -8.76, 9.22], [-5.99, -0.71, 9.34], [-8.0, -6.53, 9.37], [-7.99, -4.05, 9.22], [-7.99, -1.76, 11.29], [-8.0, -9.73, 11.3], [-6.0, -4.0, 11.45], [-5.99, -6.47, 11.35], [-5.98, -8.76, 13.23], [-5.99, -0.81, 13.25], [-7.96, -6.51, 13.2], [-8.05, -4.04, 13.22], [-8.02, -1.75, 15.28], [-7.98, -9.7, 15.18], [-5.91, -3.93, 15.5], [-6.16, -6.43, 15.24], [-5.99, -8.89, 17.31], [-6.0, -0.82, 17.23], [-8.09, -6.75, 16.89], [-8.0, -4.28, 17.03], [-3.99, -1.66, 7.39], [-15.99, -9.98, 7.21], [-13.99, -3.86, 7.49], [-13.99, -6.26, 7.64], [-14.0, -8.76, 9.22], [-2.0, -0.71, 9.34], [-4.0, -6.53, 9.37], [-3.99, -4.05, 9.22], [-4.0, -1.76, 11.29], [-15.99, -9.73, 11.3], [-13.99, -4.0, 11.45], [-13.99, -6.47, 11.35], [-13.98, -8.78, 13.26], [-1.98, -0.79, 13.24], [-3.96, -6.53, 13.23], [-4.04, -4.05, 13.23], [-3.93, -1.75, 15.27], [-16.01, -9.79, 15.19], [-13.94, -3.98, 15.51], [-13.93, -6.47, 15.27], [-14.02, -8.91, 17.17], [-1.9, -0.59, 17.17], [-4.06, -6.67, 16.75], [-3.92, -4.24, 17.19], [-16.63, -10.01, 31.19], [-13.64, -8.28, 30.67], [-14.81, -10.35, 29.21], [-14.41, -6.14, 29.01], [-15.58, -8.21, 27.57], [-9.59, -1.21, 27.03], [-14.36, -9.64, 24.02], [-11.37, -0.89, 23.38], [-16.11, -9.35, 21.99], [-13.63, -8.17, 21.9], [-9.41, -0.94, 20.41], [-15.4, -7.91, 19.84], [-7.63, -1.24, 31.19], [-10.64, -10.03, 30.67], [-5.82, -1.58, 29.21], [-11.41, -7.89, 29.01], [-12.58, -9.96, 27.57], [-6.59, -2.97, 27.03], [-5.39, -0.84, 23.96], [-8.42, -2.63, 23.37], [-7.21, -0.52, 22.0], [-10.57, -9.99, 21.79], [-6.47, -2.63, 20.32], [-12.45, -9.59, 19.89], [-4.63, -3.0, 31.19], [-1.65, -1.26, 30.67], [-2.82, -3.34, 29.21], [-8.41, -9.64, 29.01], [-3.58, -1.2, 27.57], [-3.59, -4.72, 27.03], [-2.41, -2.55, 23.95], [-5.42, -4.36, 23.39], [-4.25, -2.27, 21.98], [-1.62, -1.19, 21.75], [-3.51, -4.38, 20.34], [-3.46, -0.92, 19.8], [-13.63, -4.75, 31.19], [-10.64, -3.02, 30.67], [-11.81, -5.09, 29.21], [-11.41, -0.88, 29.01], [-12.58, -2.95, 27.57], [-12.59, -6.47, 27.03], [-11.42, -4.41, 23.83], [-14.44, -6.04, 23.45], [-13.34, -3.94, 21.92], [-10.64, -3.02, 21.7], [-12.46, -6.14, 20.46], [-12.44, -2.64, 19.73], [-10.63, -6.5, 31.19], [-7.64, -4.77, 30.67], [-8.81, -6.85, 29.21], [-8.41, -2.63, 29.01], [-9.58, -4.7, 27.57], [-9.59, -8.23, 27.03], [-8.36, -6.1, 23.93], [-11.34, -7.86, 23.46], [-10.12, -5.87, 21.91], [-7.63, -4.72, 21.71], [-9.42, -7.95, 20.29], [-9.47, -4.42, 19.72], [-7.63, -8.26, 31.19], [-4.64, -6.52, 30.67], [-5.82, -8.6, 29.21], [-5.41, -4.38, 29.01], [-6.58, -6.46, 27.57], [-6.59, -9.98, 27.03], [-5.4, -7.89, 23.87], [-8.38, -9.59, 23.42], [-7.26, -7.5, 21.91], [-4.62, -6.47, 21.74], [-6.39, -9.67, 20.37], [-6.41, -6.15, 19.73]], "relaxed_positions_A": [[-11.99, -1.66, 7.39], [-12.0, -9.98, 7.21], [-9.99, -3.86, 7.49], [-9.99, -6.26, 7.64], [-10.0, -8.76, 9.22], [-9.99, -0.71, 9.34], [-12.0, -6.53, 9.37], [-11.99, -4.05, 9.22], [-11.99, -1.76, 11.29], [-12.0, -9.73, 11.3], [-10.0, -4.0, 11.45], [-9.99, -6.47, 11.35], [-10.0, -8.77, 13.26], [-9.99, -0.79, 13.24], [-11.99, -6.53, 13.24], [-11.99, -4.07, 13.21], [-11.96, -1.78, 15.26], [-11.97, -9.78, 15.26], [-10.0, -4.01, 15.42], [-10.07, -6.5, 15.33], [-9.97, -8.99, 17.4], [-10.02, -0.6, 17.28], [-12.0, -6.78, 17.07], [-11.93, -4.3, 17.15], [-7.99, -1.66, 7.39], [-8.0, -9.98, 7.21], [-5.99, -3.86, 7.49], [-5.99, -6.26, 7.64], [-6.0, -8.76, 9.22], [-5.99, -0.71, 9.34], [-8.0, -6.53, 9.37], [-7.99, -4.05, 9.22], [-7.99, -1.76, 11.29], [-8.0, -9.73, 11.3], [-6.0, -4.0, 11.45], [-5.99, -6.47, 11.35], [-5.99, -8.76, 13.24], [-5.99, -0.78, 13.27], [-7.98, -6.52, 13.23], [-8.0, -4.06, 13.22], [-8.02, -1.78, 15.29], [-7.99, -9.71, 15.2], [-5.95, -3.98, 15.39], [-6.06, -6.47, 15.27], [-6.0, -8.91, 17.33], [-5.98, -0.79, 17.2], [-8.03, -6.73, 16.93], [-7.99, -4.26, 17.05], [-3.99, -1.66, 7.39], [-15.99, -9.98, 7.21], [-13.99, -3.86, 7.49], [-13.99, -6.26, 7.64], [-14.0, -8.76, 9.22], [-2.0, -0.71, 9.34], [-4.0, -6.53, 9.37], [-3.99, -4.05, 9.22], [-4.0, -1.76, 11.29], [-15.99, -9.73, 11.3], [-13.99, -4.0, 11.45], [-13.99, -6.47, 11.35], [-13.99, -8.78, 13.27], [-1.99, -0.77, 13.26], [-3.96, -6.52, 13.23], [-4.01, -4.06, 13.22], [-3.95, -1.79, 15.27], [-16.01, -9.77, 15.2], [-13.97, -4.0, 15.59], [-13.94, -6.48, 15.31], [-14.04, -8.91, 17.24], [-1.9, -0.62, 17.18], [-4.03, -6.67, 16.85], [-4.01, -4.22, 17.23], [-17.07, -10.7, 31.37], [-14.09, -8.96, 30.85], [-15.26, -11.04, 29.39], [-14.85, -6.82, 29.2], [-16.02, -8.89, 27.75], [-10.04, -1.9, 27.21], [-14.47, -9.68, 24.12], [-11.45, -0.84, 23.49], [-16.24, -9.29, 22.11], [-13.65, -8.25, 22.0], [-9.49, -0.93, 20.54], [-15.41, -7.9, 19.97], [-8.08, -1.93, 31.37], [-11.09, -10.71, 30.85], [-6.26, -2.27, 29.39], [-11.85, -8.57, 29.2], [-13.02, -10.65, 27.75], [-7.04, -3.65, 27.21], [-5.45, -0.85, 24.09], [-8.44, -2.63, 23.47], [-7.26, -0.53, 22.12], [-10.69, -10.0, 21.89], [-6.5, -2.66, 20.45], [-12.53, -9.62, 19.95], [-5.08, -3.68, 31.37], [-2.09, -1.94, 30.85], [-3.26, -4.02, 29.39], [-8.86, -10.33, 29.2], [-4.03, -1.88, 27.75], [-4.04, -5.4, 27.21], [-2.47, -2.6, 24.05], [-5.46, -4.35, 23.48], [-4.3, -2.24, 22.09], [-1.67, -1.24, 21.86], [-3.51, -4.39, 20.49], [-3.51, -0.88, 19.93], [-14.07, -5.43, 31.37], [-11.09, -3.7, 30.85], [-12.26, -5.78, 29.39], [-11.85, -1.56, 29.2], [-13.02, -3.63, 27.75], [-13.03, -7.16, 27.21], [-11.46, -4.38, 24.06], [-14.46, -6.07, 23.51], [-13.27, -4.0, 22.08], [-10.7, -3.0, 21.88], [-12.52, -6.19, 20.55], [-12.48, -2.65, 19.87], [-11.07, -7.19, 31.37], [-8.09, -5.45, 30.85], [-9.26, -7.53, 29.39], [-8.86, -3.31, 29.2], [-10.03, -5.39, 27.75], [-10.04, -8.91, 27.21], [-8.44, -6.14, 24.0], [-11.41, -7.83, 23.54], [-10.28, -5.75, 22.06], [-7.64, -4.78, 21.81], [-9.52, -7.93, 20.45], [-9.5, -4.37, 19.87], [-8.08, -8.94, 31.37], [-5.09, -7.21, 30.85], [-6.26, -9.28, 29.39], [-5.86, -5.07, 29.2], [-7.03, -7.14, 27.75], [-7.04, -10.67, 27.21], [-5.47, -7.87, 24.04], [-8.43, -9.6, 23.46], [-7.25, -7.53, 22.01], [-4.7, -6.48, 21.86], [-6.46, -9.7, 20.44], [-6.43, -6.16, 19.82]], "largest_force_eV_per_A": 0.056}, "notes_on_the_results": {"warnings": ["MoTe₂ has few states at its Fermi level, which its faces, strain or doping can therefore move, and it's calculated without spin–orbit coupling."]}, "run_times": ["structure search with the learned potential PET-MAD and D3 (144 atoms): 193 s on 16 vCPUs (AMD EPYC).", "r²SCAN+rVV10 relaxation of a slab in our DFT code, 5 runs (72 to 144 atoms): 65 to 817 s each on 16 vCPUs (AMD EPYC, Intel Xeon).", "r²SCAN+rVV10 single point of a slab in our DFT code, 2 runs (144 atoms): 396 to 606 s each on 60 vCPUs (Intel Xeon).", "r²SCAN+rVV10 single point of a slab in our DFT code, 3 runs (72 atoms): 90 to 187 s each on 16 vCPUs (AMD EPYC)."]}